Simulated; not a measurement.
{"formula": "TbB4", "space_group": "P4/mbm", "property": "electric field gradients and quadrupole couplings", "method": {"name": "r²SCAN", "program": "our DFT code", "known_error": "In our tests on 74 crystals, 83 quadrupole couplings of various elements lay typically 10% from the measured ones, and within 25% four times in five, though small ones can be far off."}, "notes": ["The gradients are for atoms at rest. Vzz is the tensor's principal value of largest size. A coupling is the size of eQVzz/h, for the isotope's tabulated quadrupole moment Q (Stone, IAEA, INDC(NDS)-0833, 2021). A site's number counts its element's sites in the structure's order.", "In our tests on five metals of lanthanides with 4f in the core, each relaxed in both codes, our DFT code's and VASP's gradients at atoms other than the lanthanide and Pt differed by up to a quarter, and small ones and their asymmetries by more.", "Any hyperfine field from the 4f moments of Tb is left out.", "The remaining notes are on the crystal's structure and ground state.", "Tb is calculated as trivalent, with its 4f electrons held in the core, so their moment and levels are left out. Its PAW file is pslibrary's, regenerated with an added f projector that was set by agreement with VASP."], "caution": "Some of these results are doubtful; see the notes after them.", "structure": {"cell": {"a": 7.11, "c": 4.025}, "sites": [["Tb", "4g", 0.1821, 0.6821, 0], ["B", "4e", 0, 0, 0.2033], ["B", "4h", 0.4126, 0.9126, 0.5], ["B", "8j", 0.0387, 0.1756, 0.5]], "relaxed_in": "r²SCAN", "starting_structure": "a measured one from the Crystallography Open Database"}, "values": {"sites": {"Tb": {"Vzz_1e21_V_per_m2": null}, "B1": {"Vzz_1e21_V_per_m2": -0.96, "asymmetry": 0.0, "Vzz_axis": "along c (towards a neighbouring B)", "isotope": "11B", "quadrupole_coupling_size_MHz": 0.946, "highest_NQR_line_MHz": 0.473}, "B2": {"Vzz_1e21_V_per_m2": 1.4, "asymmetry": 0.03, "Vzz_axis": "along c", "isotope": "11B", "quadrupole_coupling_size_MHz": 1.37, "highest_NQR_line_MHz": 0.686}, "B3": {"Vzz_1e21_V_per_m2": -0.95, "asymmetry": 0.51, "Vzz_axis": "at right angles to c (towards a neighbouring B)", "isotope": "11B", "quadrupole_coupling_size_MHz": 0.933, "highest_NQR_line_MHz": 0.486}}}, "ground_state": {"method": "r²SCAN", "program": "our DFT code", "energy_above_hull_meV_per_atom": 0, "magnetic_order_without_4f_moments": "none"}, "notes_on_the_results": {"notes": ["In 10²¹ V/m², Vzz comes out as +4.72 (asymmetry 0.97) at Tb. That isn't given as a value, since the 4f electrons are frozen as a round shell, which leaves out their own gradient.", "By Löwdin's projections, B1's p orbital along the axis of Vzz holds 0.91 electrons, and the two across it 0.81 each on average; B2's p orbital along the axis of Vzz holds 0.80 electrons, and the two across it 0.90 each on average; B3's p orbital along the axis of Vzz holds 0.89 electrons, and the two across it 0.79 each on average. These counts move charge from anions to cations, so they compare only between sites with like neighbours, and to about 0.03 electron. In our tests an imbalance of under 0.2 electron followed the gradient poorly.", "Where the asymmetry is near 1, Vzz's sign and axis say little."]}, "run_times": {"this_property": ["Our DFT code, r²SCAN single point with electric field gradients, 2 runs (20 atoms): 4 s (432 k-points) and 7 s (980 k-points) on 16 vCPUs (AMD EPYC).", "Our DFT code, r²SCAN single point (20 atoms, 432 k-points): 8 s on 16 vCPUs (AMD EPYC).", "Together these used 5.1 vCPU-minutes."]}}